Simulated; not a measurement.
{"formula": "Bi3Te2Cl10", "space_group": "P-1", "property": "relaxed structure and formation energy", "method": {"name": "r²SCAN+rVV10", "program": "dft", "known_error": "On layered crystals in our tests, it missed measured formation enthalpies by 0.08 eV per atom and volumes by 1.9% on average. Its competing phases and elements may have used any of our builds. Put on one zero, their energies agreed within 0.13 meV per atom in nine of ten, but about one magnetic run in fifty ended in another state."}, "notes": ["A learned potential took the relaxation's first steps, and DFT finished it. No distortion of lower symmetry was looked for, except any that an order of spins or orbitals brings, so the crystal may be unstable against one.", "The values with spin–orbit coupling rest on a further run, with no atom moved. All the others leave it out. In our tests on four compounds of Pb, formation energies lay 0.12 eV per atom below measured enthalpies on average without the coupling, and 0.03 below with it.", "The hull is built from a list of measured and predicted phases of these elements, in the same method. Most of those were relaxed by a learned potential and then loosely by DFT, which in a few left the potential's cell as it was.", "Without spin–orbit coupling, which lowers free atoms of Tl, Pb, Bi and Po, the cohesive energy is too high.", "A label such as Bi1 counts that element's sites, in the structure's order.", "The formation energy is relative to rhombohedral Bi, trigonal Te and Cl₂ molecules."], "caution": "Some of these results are doubtful; see the notes after them.", "values": {"formation_energy_eV_per_atom": -1.042, "energy_above_hull_meV_per_atom": 13, "cohesive_energy_eV_per_atom": 2.76, "band_gap_eV": 1.37, "gap_is_direct": false, "least_direct_gap_eV": 1.39, "density_g_per_cm3": 4.74, "volume_Å3_per_atom": 28.88, "magnetic_order": "none", "formation_energy_with_spin_orbit_eV_per_atom": -0.96, "band_gap_with_spin_orbit_eV": 1.39, "least_direct_gap_with_spin_orbit_eV": 1.42, "dimensions_of_bonding": 2, "is_polar": false, "nearest_neighbours_Å": {"Bi–Cl": 2.48, "Te–Te": 2.69}, "neighbours": {"Bi1 and Bi3": "8 Cl at 2.54 to 3.36 Å", "Bi2": "7 Cl (3 at 2.48 to 2.59 and 4 at 3.14 to 3.32 Å) [BiCl₃ trigonal pyramid; 1 more Cl at 3.84 Å]", "Te1": "2 Te at 2.69 and 2.70 Å (90° apart)", "Te2": "2 Te at 2.69 and 2.70 Å (90° apart) and 1 Cl at 3.14 Å", "Cl1": "1 Bi at 2.62 Å and 1 Te at 3.14 Å (Bi–Cl–Te 117°)", "Cl2": "3 Bi (1 at 2.60, 1 at 3.18 and 1 at 3.36 Å)", "Cl3 and Cl8": "1 Bi at 2.48 to 2.55 Å", "Cl4": "2 Bi at 2.59 and 2.88 Å (116° apart)", "Cl5 and Cl7": "3 Bi at 2.69 to 3.14 Å", "Cl6": "4 Bi at 2.84 to 3.25 Å", "Cl9": "2 Bi at 2.54 and 3.31 Å (93° apart)", "Cl10": "3 Bi (1 at 2.73, 1 at 2.79 and 1 at 3.32 Å, the nearest two 104° apart)"}, "lowest_mixture_of_other_formulas": [{"formula": "BiCl3", "space_group": "Cmc2_1", "share_of_atoms": 0.733, "formation_energy_eV_per_atom": -1.23, "structure_is_from": "our own calculations"}, {"formula": "Bi2Te7Cl8", "space_group": "P-1", "share_of_atoms": 0.142, "formation_energy_eV_per_atom": -0.707, "structure_is_from": "the Materials Project"}, {"formula": "Te3Cl2", "space_group": "P2_1/c", "share_of_atoms": 0.125, "formation_energy_eV_per_atom": -0.421, "structure_is_from": "the Materials Project"}], "energy_above_that_mixture_meV_per_atom": 13}, "structure": {"cell": {"a": 7.193, "b": 8.71, "c": 13.949, "alpha": 88.36, "beta": 82.71, "gamma": 88.67}, "sites": [["Bi", "2i", 0.0561, 0.017, 0.1669], ["Bi", "2i", 0.0872, 0.488, 0.7462], ["Bi", "2i", 0.4201, 0.7386, 0.9754], ["Te", "2i", 0.3128, 0.8742, 0.4598], ["Te", "2i", 0.4119, 0.1688, 0.4266], ["Cl", "2i", 0.0333, 0.1069, 0.3461], ["Cl", "2i", 0.0835, 0.6777, 0.0575], ["Cl", "2i", 0.1749, 0.5369, 0.3515], ["Cl", "2i", 0.1884, 0.2023, 0.7254], ["Cl", "2i", 0.2202, 0.2931, 0.1476], ["Cl", "2i", 0.2598, 0.0399, 0.9745], ["Cl", "2i", 0.2859, 0.7828, 0.8029], ["Cl", "2i", 0.3204, 0.5333, 0.5952], ["Cl", "2i", 0.3627, 0.882, 0.1943], ["Cl", "2i", 0.4085, 0.455, 0.8975]], "relaxed_in": "r²SCAN+rVV10", "before_relaxation": {"source": "a calculated one from the Materials Project", "space_group": "P-1", "cell": {"a": 7.33, "b": 8.843, "c": 14.166, "alpha": 87.4, "beta": 82.84, "gamma": 88.6}, "sites": [["Bi", "2i", 0.0679, 0.0167, 0.1656], ["Bi", "2i", 0.093, 0.4878, 0.7472], ["Bi", "2i", 0.4114, 0.736, 0.9743], ["Te", "2i", 0.3184, 0.8697, 0.4648], ["Te", "2i", 0.413, 0.159, 0.4203], ["Cl", "2i", 0.0383, 0.0862, 0.3457], ["Cl", "2i", 0.0869, 0.6722, 0.0567], ["Cl", "2i", 0.1565, 0.5309, 0.3547], ["Cl", "2i", 0.1887, 0.2088, 0.7323], ["Cl", "2i", 0.2288, 0.2833, 0.151], ["Cl", "2i", 0.258, 0.0351, 0.9768], ["Cl", "2i", 0.2735, 0.784, 0.8074], ["Cl", "2i", 0.331, 0.5389, 0.603], ["Cl", "2i", 0.3629, 0.8749, 0.1926], ["Cl", "2i", 0.4106, 0.4581, 0.8997]]}}, "notes_on_the_results": {"notes": ["Through its 8 Cl, Bi1 shares a face with 1 Bi, edges with 5 Bi, and a corner with 1 Bi. Through its 7 Cl, Bi2 shares edges with 3 Bi, and corners with 3 Bi. Through its 8 Cl, Bi3 shares a face with 1 Bi, edges with 5 Bi, and corners with 4 Bi. That count leaves out Te.", "The strongest bonds, judged by their lengths, form layers and separate Te₄ groups, and the shortest contact between those is Te–Cl at 3.14 Å.", "Learned potentials relaxed some other structures of this formula and put them higher, and DFT didn't calculate them, so one may still be lower.", "No moments survive from a start with parallel spins.", "The band gap is indirect, from the zone-boundary point k = (0, 0, 0.5) to Γ. At their nearest, the two edges' k-points lie 0.23 Å⁻¹ apart. The least direct gap lies at the zone-boundary point k = (0, 0, 0.5). Here k is in the reciprocal axes of the conventional cell.", "Spin–orbit coupling narrows the gap in r²SCAN+rVV10 little, if at all. In our tests on such compounds of Pb, Bi or Po, that gap was typically 20 to 30% narrower than HSE06's, which may itself be too wide."]}, "run_times": {"relaxation_and_ground_state": ["The learned potential PET-MAD, first guess at the structure, which DFT may not use (30 atoms): 13 s on 4 vCPUs (AMD EPYC).", "r²SCAN+rVV10 single point, 2 runs (30 atoms, 12 k-points): 11 s and 20 s (spin-polarised) on 16 vCPUs (AMD EPYC).", "r²SCAN+rVV10 relaxation, 2 runs (30 atoms): 31 s (12 k-points, 9 steps) and 31 s (48 k-points, 2 steps) on 16 vCPUs (AMD EPYC).", "r²SCAN+rVV10 single point with band energies, 2 runs (30 atoms, 12 k-points): 36 s (bands at 64 k-points) and 38 s (bands at 82 k-points) on 16 vCPUs (AMD EPYC).", "r²SCAN+rVV10+SOC single point with band energies (30 atoms, 12 k-points, bands at 11 k-points): 43 s on 16 vCPUs (AMD EPYC).", "Together these used 57 vCPU-minutes."]}}